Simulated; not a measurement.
{"material": "amorphous Al₇₁Ca₂₉ oxynitride with 35% N", "family": "silicate glasses and oxynitrides", "design": {"base": "Al", "second": "Ca", "second_percent": 29, "third": null, "third_percent": 0, "fourth": null, "fourth_percent": 0, "nitrogen": 35}, "nominal_atomic_percent": {"Al": 32.97, "Ca": 13.47, "N": 18.75, "O": 34.81}, "method": "One cell of this glass, which learned potentials quenched from the melt and DFT then relaxed. One cell's values scatter about the glass's. Springs kept the hot anions from pairing. So fast a quench leaves more disorder than a real glass has, and the composition may really crystallise or unmix. VASP then calculated the cells in r²SCAN+rVV10 at one k-point, without spin. A cell counts as relaxed if no force is over 0.15 eV/Å. A learned potential proposes how the ions follow a strain or a field, and directions in which it slides are pinned. That can leave one cell's modulus a fifth too high. The moduli are Voigt's averages, an upper bound. Neighbours are counted within 1.32 times the cation's usual distance to its three nearest anions, and their means are over the cations. The mean bond length averages each kind of bond's median. The formation energy is from the elements' crystals and molecules, whose runs had their own cutoff and k-meshes, with no correction. The electrons' responses are plain r²SCAN's. The spectrum is of independent electrons on a finer mesh, with the empty bands raised by HSE06's shift. Tauc's line is fitted where α is 30,000 to 200,000 per cm, and no gap is given where it ends well below the cells' lowest transitions. The index is at 633 nm, from ε∞ in a finite field, with that spectrum's dispersion.", "check_against_measurements": {"summary": "Against measurements on dense films and bulk glasses of oxides and oxynitrides, this method's mean error, and its root-mean-square error in a change, were: density 1% low and 5% (45 cases); Young's modulus 18% low and 21% (29 cases); index 1% high and 3% (34 cases); dielectric constant κ 3% low and 37% (76 cases); Tauc gap 13% low and 23% (31 cases, and 1 with no value). Over amorphous materials of all sorts, they were 1% high and 2% for 50 bond lengths, and 1% high and 13% for 53 coordination numbers. No formation energy or thermal conductivity was compared.", "properties": {"density": {"bar": "met", "least_change_taken_as_resolved": "12%"}, "Young's modulus": {"bar": "missed, with an error in a change of 21% (23% among films), against a bar of 11% and 64% for predicting no change", "least_change_taken_as_resolved": "26%"}, "refractive index": {"bar": "missed, with an error in a change of 4.1% among films, against a bar of 3.5% and 19% for predicting no change", "least_change_taken_as_resolved": "7%"}, "dielectric constant κ": {"bar": "missed, with an error in a change of 37% (45% among films), against a bar of 15% and 90% for predicting no change", "least_change_taken_as_resolved": "45%"}, "Tauc gap": {"bar": "missed, with an error in a change of 23%, against a bar of 9% and 39% for predicting no change", "least_change_taken_as_resolved": "26%"}, "mean bond length": {"bar": "missed, with an error in a change of 2.7% among films, against a bar of 2% and 22% for predicting no change", "least_change_taken_as_resolved": "4%"}, "mean coordination number": {"bar": "missed, with an error in a change of 13% (15% among films), against a bar of 10% and 69% for predicting no change", "least_change_taken_as_resolved": "17%"}}}, "atoms_in_the_cell": {"Al": 33, "Ca": 14, "N": 19, "O": 35}, "density_g_per_cm3": 3.016, "youngs_modulus_gpa": 123.353, "mean_coordination": 4.617, "mean_bond_length_angstrom": 2.055, "formation_energy_ev_per_atom": -2.521, "bulk_modulus_gpa": 104.57, "shear_modulus_gpa": 47.32, "failures": [], "structure_from_the_learned_potential": {"cubic_cell_side_angstrom": 10.768, "positions_angstrom": {"Al": [[5.041, 7.879, 0.762], [4.605, 4.542, 5.278], [0.483, 6.732, 1.523], [1.476, 5.664, 6.675], [1.492, 1.991, 2.915], [0.346, 10.062, 0.665], [3.779, 10.099, 10.368], [10.215, 3.616, 7.588], [2.981, 4.771, 2.553], [4.235, 1.895, 1.062], [8.074, 1.195, 7.343], [7.621, 4.37, 0.354], [6.459, 7.122, 6.875], [4.886, 4.682, 10.501], [7.515, 7.442, 10.112], [3.796, 8.735, 7.208], [5.856, 6.323, 2.539], [1.43, 1.436, 0.346], [5.401, 3.823, 2.407], [8.341, 5.576, 2.985], [8.949, 1.692, 10.06], [10.052, 3.612, 1.83], [3.797, 5.566, 7.537], [9.116, 5.834, 5.83], [3.371, 2.767, 8.86], [6.182, 1.93, 9.666], [5.37, 0.329, 2.865], [6.581, 10.329, 0.797], [2.11, 2.782, 5.945], [2.695, 10.56, 4.799], [0.683, 5.377, 3.736], [0.308, 9.533, 3.22], [9.706, 9.743, 8.94]], "Ca": [[8.895, 0.831, 1.953], [4.92, 1.155, 6.24], [7.647, 8.863, 4.344], [1.898, 7.998, 9.446], [1.693, 0.366, 8.238], [9.784, 6.277, 9.068], [3.343, 7.324, 4.193], [2.894, 9.547, 2.046], [7.495, 2.94, 4.221], [6.758, 3.923, 7.587], [0.486, 8.537, 5.958], [6.514, 9.682, 8.55], [10.266, 1.216, 4.915], [1.657, 4.485, 10.328]], "N": [[1.967, 10.422, 10.584], [6.479, 8.713, 0.069], [7.37, 0.946, 10.684], [7.056, 4.516, 2.14], [6.381, 3.746, 9.968], [0.185, 6.096, 5.429], [10.121, 0.301, 10.272], [4.622, 5.143, 3.537], [1.958, 1.454, 4.65], [2.756, 7.116, 7.293], [4.777, 10.761, 1.11], [6.39, 1.452, 7.93], [1.849, 9.107, 4.08], [3.73, 4.584, 9.058], [10.093, 5.416, 2.372], [0.412, 0.332, 2.244], [2.895, 4.563, 6.087], [1.934, 6.28, 2.606], [3.967, 3.84, 1.179]], "O": [[9.781, 9.603, 4.398], [8.933, 4.825, 7.298], [7.019, 10.47, 2.635], [4.132, 9.68, 8.695], [9.542, 2.566, 3.152], [0.165, 8.521, 1.652], [5.616, 3.173, 5.538], [3.112, 2.049, 7.285], [4.377, 1.742, 9.981], [8.025, 7.237, 6.059], [7.398, 7.056, 3.049], [0.704, 6.484, 10.575], [8.25, 5.93, 10.63], [2.697, 1.471, 1.726], [8.988, 8.299, 9.583], [0.414, 9.213, 8.117], [3.521, 8.367, 0.154], [0.395, 2.714, 6.466], [2.872, 10.036, 6.47], [5.365, 5.683, 6.582], [5.388, 6.156, 0.668], [8.351, 4.909, 4.607], [0.658, 4.874, 8.129], [5.438, 2.09, 2.636], [5.431, 8.52, 6.493], [4.414, 10.626, 4.209], [8.258, 1.53, 5.673], [1.808, 2.34, 9.608], [0.762, 2.913, 1.203], [6.695, 7.116, 8.571], [9.159, 2.354, 8.389], [8.596, 10.353, 7.738], [4.844, 7.854, 2.55], [9.053, 3.206, 0.37], [1.674, 3.82, 3.465]]}}, "structure_relaxed_by_dft": {"cubic_cell_side_angstrom": 10.784, "positions_angstrom": {"Al": [[5.049, 7.89, 0.764], [4.611, 4.556, 5.282], [0.487, 6.746, 1.52], [1.474, 5.66, 6.684], [1.497, 1.987, 2.924], [0.351, 10.083, 0.671], [3.78, 10.124, 10.385], [10.225, 3.614, 7.601], [2.987, 4.774, 2.553], [4.242, 1.896, 1.067], [8.079, 1.214, 7.362], [7.634, 4.38, 0.354], [6.46, 7.134, 6.882], [4.894, 4.687, 10.519], [7.522, 7.452, 10.115], [3.795, 8.752, 7.215], [5.872, 6.319, 2.532], [1.442, 1.447, 0.345], [5.404, 3.826, 2.416], [8.36, 5.585, 2.983], [8.952, 1.697, 10.08], [10.07, 3.612, 1.833], [3.793, 5.576, 7.547], [9.127, 5.841, 5.836], [3.382, 2.767, 8.876], [6.181, 1.938, 9.681], [5.381, 0.325, 2.868], [6.582, 10.347, 0.795], [2.12, 2.776, 5.961], [2.708, 10.565, 4.81], [0.681, 5.37, 3.732], [0.315, 9.545, 3.228], [9.709, 9.764, 8.96]], "Ca": [[8.916, 0.823, 1.945], [4.928, 1.175, 6.242], [7.675, 8.861, 4.331], [1.908, 8.029, 9.466], [1.673, 0.389, 8.236], [9.813, 6.298, 9.082], [3.352, 7.322, 4.182], [2.902, 9.574, 2.047], [7.512, 2.947, 4.234], [6.761, 3.941, 7.611], [0.528, 8.542, 5.977], [6.514, 9.695, 8.556], [10.288, 1.207, 4.937], [1.662, 4.496, 10.347]], "N": [[1.969, 10.444, 10.602], [6.486, 8.729, 0.064], [7.364, 0.953, 10.698], [7.054, 4.539, 2.145], [6.39, 3.75, 9.988], [0.185, 6.097, 5.431], [10.118, 0.296, 10.304], [4.625, 5.152, 3.536], [1.976, 1.451, 4.661], [2.748, 7.128, 7.294], [4.78, 10.779, 1.117], [6.388, 1.477, 7.94], [1.864, 9.117, 4.077], [3.743, 4.587, 9.07], [10.112, 5.421, 2.362], [0.431, 0.334, 2.255], [2.898, 4.566, 6.097], [1.932, 6.283, 2.601], [3.978, 3.838, 1.182]], "O": [[9.809, 9.604, 4.412], [8.947, 4.826, 7.3], [7.037, 10.491, 2.635], [4.131, 9.692, 8.711], [9.56, 2.559, 3.154], [0.161, 8.539, 1.654], [5.63, 3.192, 5.546], [3.126, 2.05, 7.3], [4.38, 1.74, 10.002], [8.019, 7.233, 6.055], [7.414, 7.062, 3.048], [0.715, 6.495, 10.585], [8.265, 5.939, 10.637], [2.698, 1.482, 1.722], [8.996, 8.309, 9.587], [0.41, 9.235, 8.142], [3.528, 8.387, 0.161], [0.411, 2.682, 6.512], [2.854, 10.048, 6.488], [5.358, 5.705, 6.579], [5.381, 6.165, 0.668], [8.386, 4.912, 4.6], [0.655, 4.872, 8.14], [5.444, 2.09, 2.643], [5.437, 8.544, 6.517], [4.429, 10.639, 4.221], [8.282, 1.552, 5.695], [1.817, 2.347, 9.622], [0.759, 2.913, 1.198], [6.698, 7.118, 8.58], [9.164, 2.368, 8.413], [8.594, 10.39, 7.771], [4.861, 7.858, 2.554], [9.054, 3.202, 0.383], [1.676, 3.815, 3.457]]}}, "run_times": ["melt and quench on the learned potential PET-MAD-S 1.6 (with VASP's single points, to correct its pressure), 6 runs (97 to 101 atoms): 5,678 to 6,936 s each on 4 vCPUs (AMD EPYC, Intel Xeon).", "r²SCAN+rVV10 relaxation in VASP, 6 runs (97 to 101 atoms): 196 to 519 s each on 16 vCPUs (AMD EPYC, Intel Xeon).", "r²SCAN response to a field in VASP, 4 runs (97 to 101 atoms): 608 to 1,470 s each on 16 vCPUs (AMD EPYC, Intel Xeon).", "r²SCAN+rVV10 force constants in VASP, 4 runs (97 to 101 atoms): 437 to 808 s each on 16 vCPUs (AMD EPYC, Intel Xeon).", "r²SCAN+rVV10 elastic constants in VASP, 6 runs (97 to 101 atoms): 701 to 1,250 s each on 16 vCPUs (AMD EPYC, Intel Xeon).", "HSE06 levels in VASP, 4 runs (97 to 101 atoms): 143 to 162 s each on 16 vCPUs (AMD EPYC).", "r²SCAN optical spectrum in VASP, 4 runs (97 to 101 atoms): 388 to 668 s each on 16 vCPUs (AMD EPYC, Intel Xeon)."]}